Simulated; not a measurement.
{"conductor": "MoP (WC type)", "space_group": "P-6m2 (187)", "shape": "a free-standing (10-10) film whose faces are the two unlike sides of one cut, with the upper ending in P", "atoms_in_the_bare_cut's_repeat": "Mo4P4", "cover_on_the_upper_face": "Cl", "nominal_thickness_nm_at_r²SCAN's_lattice": 1.12, "series": ["The (10-10) films of MoP (WC type) whose faces are the two unlike sides of one cut, with the upper ending in P, with Cl on the upper face", "Covers on the 1.12 nm (10-10) film of MoP (WC type) whose faces are the two unlike sides of one cut, with the upper ending in P"], "about": "The ballistic conductance counts the channels that are open along the current, with the atoms at rest. It's the most that this perfect periodic structure could pass, with ideal contacts, and isn't a resistivity: a real line conducts far less once it's longer than a mean free path, and roughness can scatter its surface's states most.", "method": "Plane-wave PAW DFT in VASP, in r²SCAN, PBEsol, RPBE and PBEsol+SOC, at 450 eV, with the datasets P, Cl and Mo_pv, about 13 Å of vacuum and no dipole correction. The structure is r²SCAN's, and in PBEsol and RPBE it's scaled evenly to that method's own bulk volume, without being relaxed again. PBEsol+SOC adds spin–orbit coupling to PBEsol's converged potential, without further self-consistency. The self-consistent run, which gives the work function, has a Gaussian smearing of 0.06 eV, and k-points that span 60 Å or more. In its fixed potential we took the bands and their slopes at 1530 k-points in r²SCAN, on a mesh that is 3 times as fine near the Fermi level. Our own script then continued each level linearly across its cell of that mesh, found the chemical potential at 300 K, and averaged the number of open channels over the electrons' energies. The bulk's values are calculated likewise, along the same direction. The nominal thickness is that of a layer that holds the conductor's atoms at the bulk's mean volume for an atom. The adsorption energy is over the bare film and half of a molecule of Cl2, at 0 K and with no zero-point energy, so a negative one binds. 1 fΩ m² is 10⁻¹⁵ Ω m², and one quantum is 77.5 µS.", "structure_found_by": "It's a flat cut through the crystal. It keeps r²SCAN's bulk lattice along its plane, in the shortest repeat. PBEsol relaxed all its atoms, both as cut and from a shaken start with no symmetry. The shaken one ended no lower, to within 5 meV, so r²SCAN then relaxed the other. Longer repeats and other packings weren't searched, so it needn't be the lowest form, and a real film might reconstruct or break up. One Cl atom in each repeat was then set on the upper face at 6 places in turn, and the whole film was shaken and relaxed in PBEsol. Those ended up to 0.64 eV apart, and r²SCAN relaxed the lowest, in any symmetry that it nearly had and that cost it no energy. Other coverages, other orders and starts beneath the face weren't tried. The cover has one atom in each repeat of the bare film, or 9.7 per nm². It's perfectly ordered, so it changes the bands but scatters nothing. Its atoms lie 3.2 Å apart, in rows that are 3.2 Å apart and run at 0° to [0001] and 90° to [1-210]. r²SCAN's relaxation has 0.1 eV of smearing, and k-points that span 40 Å or more. With those it also tried a start with parallel moments and one with mixed signs. No moment of 0.1 μB stayed that lowers the cell by 3 meV, so the final runs start with no spin.", "tests": "Our sums gave free electrons' exact conductance within 1% in one, two and three dimensions, but they can miscount at a node or a small gap, usually upwards, unless the mesh there is very fine. Several metals' bulk conductances are within about 1% of those that a second code, our DFT code, gave by another method, and CoSi's and CuAl2's within 3%. A finer mesh moved most tested bulks' by at most about 1%. In seven films, of Cu, Ru, Mo, NiAl, MoP, CoSi and NbAs, a cutoff of 600 eV, 5 Å more vacuum, denser k-points or a finer mesh for the bands moved r²SCAN's conductance by at most 1.1%, its excess energy by 0.4% and its work function by 0.03 eV (0.7%). ", "lab_check": "The conductance hasn't been checked against measurements. The work functions missed our check, on 24 clean faces of ten elements, in films of 1.5 nm or more, against Derry, Kern and Worth's recommended values (as arXiv:1902.07811 quotes them). On average r²SCAN's were 0.28 eV (5.9%) off, PBEsol's 0.20 eV (4.2%) and RPBE's 0.41 eV (8.7%), mostly too low, where our mark was 5%. Their changes between faces were 38 to 43% off, against a mark of 35%, though about 89% had the right sign.", "results": {"r²SCAN": {"ballistic_conductance_along": {"[0001]": {"in_quanta_of_2e2_over_h_per_nm_of_width": 7.05, "per_area_of_the_cross_section_per_fOhm_m2": 0.487, "the_bulk's_per_fOhm_m2": 0.734, "over_the_bulk's": 0.663, "over_the_bare_film's": 0.871, "quanta_with_the_chemical_potential_shifted_by_eV": {"-0.2": 9.6, "-0.1": 7.11, "+0.1": 7.22, "+0.2": 7.63}, "conductivity_over_the_bulk's_if_all_states_had_one_lifetime": 0.379}, "[1-210]": {"in_quanta_of_2e2_over_h_per_nm_of_width": 7.47, "per_area_of_the_cross_section_per_fOhm_m2": 0.516, "the_bulk's_per_fOhm_m2": 0.6, "over_the_bulk's": 0.861, "over_the_bare_film's": 0.948, "quanta_with_the_chemical_potential_shifted_by_eV": {"-0.2": 8.26, "-0.1": 7.62, "+0.1": 7.48, "+0.2": 7.66}, "conductivity_over_the_bulk's_if_all_states_had_one_lifetime": 0.589}}, "density_of_states_at_the_chemical_potential_per_eV_and_atom_of_the_conductor": 0.54, "the_bulk's_density_of_states": 0.369, "mean_of_the_two_faces'_work_functions_eV": 4.58, "adsorption_energy_eV_per_atom": -1.2}, "PBEsol": {"lengths_scaled_by": 0.993, "ballistic_conductance_along": {"[0001]": {"in_quanta_of_2e2_over_h_per_nm_of_width": 7.45, "per_area_of_the_cross_section_per_fOhm_m2": 0.518, "the_bulk's_per_fOhm_m2": 0.758, "over_the_bulk's": 0.684, "over_the_bare_film's": 0.86, "quanta_with_the_chemical_potential_shifted_by_eV": {"-0.2": 9.96, "-0.1": 7.6, "+0.1": 7.43, "+0.2": 7.93}, "conductivity_over_the_bulk's_if_all_states_had_one_lifetime": 0.399}, "[1-210]": {"in_quanta_of_2e2_over_h_per_nm_of_width": 7.72, "per_area_of_the_cross_section_per_fOhm_m2": 0.537, "the_bulk's_per_fOhm_m2": 0.628, "over_the_bulk's": 0.856, "over_the_bare_film's": 0.942, "quanta_with_the_chemical_potential_shifted_by_eV": {"-0.2": 8.59, "-0.1": 8.01, "+0.1": 7.8, "+0.2": 8.11}, "conductivity_over_the_bulk's_if_all_states_had_one_lifetime": 0.582}}, "density_of_states_at_the_chemical_potential_per_eV_and_atom_of_the_conductor": 0.547, "the_bulk's_density_of_states": 0.384, "mean_of_the_two_faces'_work_functions_eV": 4.65, "adsorption_energy_eV_per_atom": -1.2}, "RPBE": {"lengths_scaled_by": 1.0061, "ballistic_conductance_along": {"[0001]": {"in_quanta_of_2e2_over_h_per_nm_of_width": 7.34, "per_area_of_the_cross_section_per_fOhm_m2": 0.505, "the_bulk's_per_fOhm_m2": 0.737, "over_the_bulk's": 0.685, "over_the_bare_film's": 0.869, "quanta_with_the_chemical_potential_shifted_by_eV": {"-0.2": 9.77, "-0.1": 7.5, "+0.1": 7.4, "+0.2": 7.75}, "conductivity_over_the_bulk's_if_all_states_had_one_lifetime": 0.395}, "[1-210]": {"in_quanta_of_2e2_over_h_per_nm_of_width": 7.59, "per_area_of_the_cross_section_per_fOhm_m2": 0.521, "the_bulk's_per_fOhm_m2": 0.604, "over_the_bulk's": 0.863, "over_the_bare_film's": 0.951, "quanta_with_the_chemical_potential_shifted_by_eV": {"-0.2": 8.31, "-0.1": 7.83, "+0.1": 7.69, "+0.2": 7.86}, "conductivity_over_the_bulk's_if_all_states_had_one_lifetime": 0.593}}, "density_of_states_at_the_chemical_potential_per_eV_and_atom_of_the_conductor": 0.593, "the_bulk's_density_of_states": 0.408, "mean_of_the_two_faces'_work_functions_eV": 4.46, "adsorption_energy_eV_per_atom": -0.82}, "PBEsol+SOC": {"lengths_scaled_by": 0.993, "ballistic_conductance_along": {"[0001]": {"in_quanta_of_2e2_over_h_per_nm_of_width": 7.37, "per_area_of_the_cross_section_per_fOhm_m2": 0.513, "the_bulk's_per_fOhm_m2": 0.757, "over_the_bulk's": 0.677, "over_the_bare_film's": 0.861, "quanta_with_the_chemical_potential_shifted_by_eV": {"-0.2": 9.86, "-0.1": 7.74, "+0.1": 7.39, "+0.2": 7.84}, "conductivity_over_the_bulk's_if_all_states_had_one_lifetime": 0.395}, "[1-210]": {"in_quanta_of_2e2_over_h_per_nm_of_width": 7.66, "per_area_of_the_cross_section_per_fOhm_m2": 0.533, "the_bulk's_per_fOhm_m2": 0.627, "over_the_bulk's": 0.85, "over_the_bare_film's": 0.945, "quanta_with_the_chemical_potential_shifted_by_eV": {"-0.2": 8.55, "-0.1": 8.0, "+0.1": 7.76, "+0.2": 7.99}, "conductivity_over_the_bulk's_if_all_states_had_one_lifetime": 0.574}}, "density_of_states_at_the_chemical_potential_per_eV_and_atom_of_the_conductor": 0.538, "the_bulk's_density_of_states": 0.385}}, "agreement_on_the_conductance_per_area": {"[0001]": {"range_across_methods_as_percent_of_their_mean": 6, "it_is": "below the bulk's in every method"}, "[1-210]": {"range_across_methods_as_percent_of_their_mean": 4, "it_is": "below the bulk's in every method"}}, "inside_the_film": {"about": "In r²SCAN. The shares of the conductance along [0001] weigh each state by its projections on the atoms' spheres, which favour d orbitals.", "layers": 8, "spacings_of_the_top_layers_in_the_bulk_and_here_A": [[0.934, 1.072], [1.868, 1.837], [0.934, 0.91]], "the_cover": {"atoms_per_nm2": 9.7, "height_over_the_conductor's_highest_atom_A": 2.04, "bonds_within_1.25_times_its_shortest_A": {"P": [2.04]}, "percent_of_the_conductance": 1.3}, "percent_of_the_conductance_by_layer_from_the_top": [["P", 1.5], ["Mo", 31.2], ["P", 2.2], ["Mo", 19.1], ["P", 1.2], ["Mo", 14.5], ["P", 1.8], ["Mo", 27.2]]}, "structure_in_r²SCAN": {"repeat_A": [[3.1801, 0.0, 0.0], [0.0, 3.2359, 0.0]], "currents'_directions": {"[0001]": [1.0, 0.0, 0.0], "[1-210]": [0.0, -1.0, 0.0]}, "atoms_A": [["Mo", 3.163, -1.7, 7.634], ["P", 1.573, -0.082, 8.275], ["Mo", 3.163, -0.082, 10.172], ["P", 1.573, -1.7, 11.142], ["Mo", 3.163, -1.7, 13.032], ["P", 1.573, -0.082, 13.942], ["Mo", 3.163, -0.082, 15.779], ["P", 1.573, -1.7, 16.851], ["Cl", 1.573, 1.536, 18.887]]}, "notes_on_the_results": {"doubts": ["Cl atoms this close in their rows probably repel one another, so they bind more weakly than in a sparser cover, and their overlap may be much of the change in conductance."]}, "run_times": ["r²SCAN relaxation of a bulk crystal, in VASP, 2 runs (2 atoms): 23 to 80 s each on 16 vCPUs (AMD EPYC).", "r²SCAN bands of a bulk crystal, in VASP (2 atoms): 307 s on 16 vCPUs (AMD EPYC).", "PBEsol relaxation of a bulk crystal, in VASP, 2 runs (2 atoms): 12 to 25 s each on 16 vCPUs (AMD EPYC).", "PBEsol bands of a bulk crystal, in VASP (2 atoms): 85 s on 16 vCPUs (Intel Xeon).", "RPBE relaxation of a bulk crystal, in VASP, 2 runs (2 atoms): 9 to 28 s each on 16 vCPUs (AMD EPYC).", "RPBE bands of a bulk crystal, in VASP (2 atoms): 112 s on 16 vCPUs (AMD EPYC).", "PBEsol bands with spin–orbit coupling of a bulk crystal, in VASP (2 atoms): 344 s on 16 vCPUs (AMD EPYC).", "PBEsol relaxation of a film, in VASP, 9 runs (8 to 9 atoms): 62 to 1,296 s each on 16 vCPUs (AMD EPYC, Intel Xeon).", "r²SCAN relaxation of a film, in VASP, 2 runs (8 to 9 atoms): 517 to 582 s each on 16 vCPUs (AMD EPYC, Intel Xeon).", "r²SCAN single point of a film, in VASP, 5 runs (8 to 9 atoms): 209 to 792 s each on 16 vCPUs (AMD EPYC, Intel Xeon).", "r²SCAN bands of a film, in VASP, 2 runs (8 to 9 atoms): 3,237 to 5,091 s each on 16 vCPUs (AMD EPYC).", "r²SCAN single point of a bulk crystal, in VASP (2 atoms): 281 s on 16 vCPUs (Intel Xeon).", "PBEsol bands of a film, in VASP, 2 runs (8 to 9 atoms): 1,902 to 2,228 s each on 16 vCPUs (AMD EPYC).", "PBEsol single point of a bulk crystal, in VASP (2 atoms): 63 s on 16 vCPUs (Intel Xeon).", "RPBE bands of a film, in VASP, 2 runs (8 to 9 atoms): 1,785 to 2,343 s each on 16 vCPUs (AMD EPYC, Intel Xeon).", "RPBE single point of a bulk crystal, in VASP (2 atoms): 49 s on 16 vCPUs (Intel Xeon).", "PBEsol bands with spin–orbit coupling of a film, in VASP, 2 runs (8 to 9 atoms): 8,415 to 8,921 s each on 16 vCPUs (AMD EPYC).", "r²SCAN relaxation of a molecule, in VASP, 2 runs (2 atoms): 20 to 36 s each on 16 vCPUs (Intel Xeon).", "r²SCAN single point of a molecule, in VASP (2 atoms): 18 s on 16 vCPUs (AMD EPYC).", "PBEsol single point of a film, in VASP (8 atoms): 131 s on 16 vCPUs (AMD EPYC).", "PBEsol relaxation of a molecule, in VASP, 2 runs (2 atoms): 10 to 11 s each on 16 vCPUs (Intel Xeon).", "PBEsol single point of a molecule, in VASP (2 atoms): 6 s on 16 vCPUs (Intel Xeon).", "RPBE single point of a film, in VASP (8 atoms): 116 s on 16 vCPUs (Intel Xeon).", "RPBE relaxation of a molecule, in VASP, 2 runs (2 atoms): 8 to 14 s each on 16 vCPUs (AMD EPYC).", "RPBE single point of a molecule, in VASP (2 atoms): 9 s on 16 vCPUs (AMD EPYC)."]}